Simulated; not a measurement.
{"property": "core-level binding energies and their shifts (XPS)", "surface": "α-cristobalite SiO₂(101) with 4.9 single silanols per nm²", "species": "What this step leaves on the surface.", "step": "Next cycle's ligand exchange, on α-cristobalite SiO₂(101) with 4.9 single silanols per nm²: first MgCp₂ binds at O–H and loses Cp as CpH; then H₂O replaces the grafted group's Cp with OH, releasing CpH; and in this step Hf(NMe₂)₄ binds at the grafted group's O–H and loses NMe₂ as HNMe₂", "equation": "Mg–O–H* + Hf(NMe₂)₄ → Mg–O–Hf(NMe₂)₃* + HNMe₂", "notation": "A star marks what is bound to the surface. The atoms before a grafted atom count the surface's hydrogens that its ligands have taken, and it may be bonded to more. Cp is cyclopentadienyl and NMe₂ is dimethylamido.", "molecules": ["MgCp₂, bis(cyclopentadienyl)magnesium", "H₂O, water", "Hf(NMe₂)₄, tetrakis(dimethylamido)hafnium (TDMAH)", "HNMe₂, dimethylamine"], "structure_from": "r²SCAN+rVV10 in our DFT code relaxed it, after a search with a learned potential. Nothing here shows that the step occurs, and the product may have lower forms.", "series": ["Core levels after a step on α-cristobalite SiO₂(101) with 4.9 single silanols per nm²: first MgCp₂ binds at O–H and loses Cp as CpH; then H₂O replaces the grafted group's Cp with OH, releasing CpH; and in this step M(NMe₂)₄ binds at the grafted group's O–H and loses NMe₂ as HNMe₂, changing the central atom M", "Core levels after a step on α-cristobalite SiO₂(101) with 4.9 single silanols per nm²: first MgCp₂ binds at O–H and loses Cp as CpH; then H₂O replaces the grafted group's Cp with OH, releasing CpH; and in this step HfL₄ binds at the grafted group's O–H and loses L as HL, changing the ligand L", "Core levels after a step on α-cristobalite SiO₂(101) with 4.9 single silanols per nm², at a grafted M–OH: Hf(NMe₂)₄ binds at O–H and loses NMe₂ as HNMe₂, changing the hydroxide or amide that is grafted beneath"], "slab": "The slab was cut from the bulk crystal, with two sheets of tetrahedra. Its lowest layers are held at the bulk's places, and their cut bonds are capped with H. Its top was annealed with the learned potential PET-MAD-S 1.6, and r²SCAN+rVV10 then chose among several forms. Here its cell has 65 O, 32 Si, 33 H, Mg, Hf, 6 C and 3 N in all, on 1.63 nm², which makes 0.61 of the added species per nm².", "definition": "A binding energy is the energy that takes one electron out of that atom's core shell, with the other electrons relaxed and the nuclei held, as in the main line of an X-ray photoelectron spectrum (XPS). It counts from the clean face's vacuum level, with the substrate's own lines held where they are on the clean face, as spectra are aligned in practice. A measured spectrum counts from the sample's Fermi level, and so lies several eV lower, so it's the distances between the lines here, the substrate's included, that compare with one. A shift is this line less the other, so that a positive one is a higher binding energy. Its initial-state part is the change in the depth of the shell's Kohn–Sham level without a hole, and its final-state part is the rest, which is negative where the hole is better screened. Satellites, multiplets and vibrations are left out.", "method": "Plane-wave PAW DFT in VASP 6.6.1, in r²SCAN, HSE06 and PBEsol, all on that one structure, with a cutoff of 450 eV, real-space projectors, Gaussian smearing of 0.05 eV, the Γ point, and the Coulomb kernel cut off across the vacuum. The PAW files are O, Si_GW, H, Mg_GW, Hf_sv_GW, C and N_GW. Each energy is the difference of two self-consistent total energies, with and without the hole (ΔSCF). The hole is spherical and has no spin, and the rest of the core is frozen. The runs have no spin. The electron leaves the slab. Our own classical correction turns the thin slab, with a hole in every cell, into a thick solid with one hole. It treats the hole as a charge in a layered dielectric (after Komsa and Pasquarello, Phys. Rev. Lett. 110, 095505, 2013), whose permittivity is the slab's own answer to a field in r²SCAN. With a hole the bands' fillings are held, with few or no empty bands, so VASP's warnings of too few bands and of their order are expected. The energy is minimised until a step gains under 3 meV, or for at most 16 steps (twice, if those still gain over 30), in PBEsol from the ground state's orbitals, and then in each other functional from the last one's. That aims at the state which grows out of the ground state, though where the hole pulls an empty level down, electrons can drift into it. Charges are Bader's, from critic2, and count the hole's own. They're only a rough guide to a shift, since a hole makes its atom's basin swell, and the border between two atoms of one element moves easily. So a species' gain of Bader electrons overstates what the hole draws from the slab, most of all where its atom is bonded to the surface. A bond here is a distance within about 0.4 Å of the sum of two covalent radii.", "scale": "The calculation gives only differences, so each functional is made to match one measured line of each element, which no shift depends on: Hf 4f7/2 at 14.2 eV from the Fermi level in hafnium (as given by the X-Ray Data Booklet), with HSE06 made to match r²SCAN on HfCl4 gas instead; Mg 2p3/2 at 49.5 eV from the Fermi level in magnesium (as given by the X-Ray Data Booklet), with HSE06 made to match r²SCAN on MgCp2 gas instead; O 1s at 539.9 eV in H2O gas (as given by Ozaki et al., 2016); N 1s at 405.52 eV in NH3 gas (as given by Jana and Herbert, 2023); C 1s at 290.84 eV in CH4 gas (as given by Wang and Chong, 2025); Si 2p3/2 at 107.1 eV in SiH4 gas (our estimate from the 107.3 eV that Ozaki et al., 2016 give for Si 2p, which we take for the doublet's centre). ", "known_errors": "Our lab check was on OH, water and small molecules on oxides, half of them on TiO₂. r²SCAN missed 14 measured shifts between two lines of one element in one sample by 0.30 eV on average, or 11% of their mean size (HSE06 by 0.31 eV and PBEsol by 0.29 eV), and by 1.1 at most, and had the right sign in 14 of the 14 of 0.2 eV or more. It missed 4 distances between lines of unlike elements by 0.34 eV on average, or 0.16% (HSE06 by 0.26 eV and PBEsol by 0.53 eV), and by 0.5 at most. That met our own marks. It had no case like this one, with such a species on this sort of substrate, so these values' errors may be larger. A transition metal's own line in a compound is less sure: r²SCAN missed 6 measured shifts of Ti, Cr, Fe and Co between gases by 0.45 eV on average, or 18% (HSE06 by 0.30 eV). The scale of Hf and Mg is set in a metallic crystal, and carries over to other materials less well. On such scales r²SCAN's binding energies of gases were off from measurements by -0.1 to +0.1 eV for Sn, -1.2 to -0.3 eV for Ti, -1.1 to -0.3 eV for Cr, +0.3 to +0.4 eV for Fe and +0.2 to +0.9 eV for Co (at most 0.3%), and no other element was tested. A distance between such a line and another element's has that error too, and shifts between like compounds should be surer. On the molecules by which we chose the PAW files, r²SCAN's shifts differed on average from those of all-electron PySCF, whose whole core relaxes, by 0.04 eV for Hf (2%; 3 molecules; 0.25 eV in the final-state part alone), 0.29 eV for Mg (12%; 4 molecules; 0.07 eV in the final-state part alone), 0.03 eV for O (2%; 8 molecules; 0.05 eV in the final-state part alone), 0.04 eV for N (1%; 8 molecules; 0.02 eV in the final-state part alone), 0.05 eV for C (1%; 10 molecules; 0.03 eV in the final-state part alone) and 0.18 eV for Si (7%; 6 molecules; 0.11 eV in the final-state part alone). In tests on a few insulators and semiconductors, a line moved by 0.03 eV on average and 0.16 at most with the holes twice as far apart, at the same coverage (21 holes, in PBEsol); by 0.03 eV on average and 0.10 at most with a thicker slab (9 holes, in PBEsol); by 0.01 eV on average and 0.08 at most with a finer k-mesh (15 holes, in PBEsol); by 0.03 eV on average and 0.13 at most with a cutoff of 600 eV and exact projectors (9 holes, in r²SCAN). Between our thin slabs of one compound, the distance of the substrate's own lines from each other varies by up to about 0.4 eV (0.7 in SrTiO₃). No shift of a surface species from a free molecule was checked against measurements, and such a one also has the error of the face's vacuum level. The lines are for this coverage, and include the field of the species in the other cells. In three PBEsol tests outside metals, a quarter of the coverage moved a line by 0.14 to 0.37 eV, or 14 to 27% of the species' change to the vacuum level. A line also depends on its structure: bonds 0.02 Å shorter moved one molecule's Hf 4f by 0.22 eV.", "doubts_on_the_structure": ["Each line's atom is described by its bonds in the structure that was used."], "substrate": {"about": "Its own lines are of a hole on one atom near the clean slab's middle, which is only 4 Å under its outermost atoms, moved by their initial-state shifts to the mean of that element's atoms there.", "binding_energy_eV": {"Si 2p3/2": {"r²SCAN": 108.64, "HSE06": 108.69, "PBEsol": 108.4}, "O 1s": {"r²SCAN": 537.97, "HSE06": 537.95, "PBEsol": 537.94}}, "electronic_permittivity_in_the_slab's_middle_in_r²SCAN": 2.2, "change_of_the_vacuum_level_from_the_clean_face's_in_r²SCAN_eV": -0.32}, "lines": [{"line": "Hf 4f7/2", "atom": "Hf1", "which_is": "Hf in C6H19HfMgN3O, bonded to 3 N and O, and to O of the surface", "atoms_like_it_with_itself": 1, "bond_lengths_ang": {"N": [2.02, 2.04, 2.07], "O": [2.15], "surface O": [2.19]}, "height_over_the_clean_face's_outermost_heavy_atom_ang": 2.3, "binding_energy_eV": {"r²SCAN": 20.57, "HSE06": 20.57, "PBEsol": 20.24}, "shifts": [{"from": "free Hf(NMe2)4's Hf bonded to 4 N", "eV": {"r²SCAN": 0.38, "HSE06": 0.38, "PBEsol": 0.33}, "initial-state_part_in_r²SCAN_eV": 0.82, "final-state_part_in_r²SCAN_eV": -0.44}], "in_r²SCAN": {"bader_charge_without_and_with_the_hole_e": [2.44, 2.46], "species'_gain_of_bader_electrons_with_the_hole": 0.12, "correction_for_the_hole's_images_already_included_eV": 2.34}}, {"line": "Mg 2p3/2", "atom": "Mg2", "which_is": "Mg in C6H19HfMgN3O, bonded to O, and to 4 O of the surface", "atoms_like_it_with_itself": 1, "bond_lengths_ang": {"O": [1.94], "surface O": [1.87, 2.09, 2.21, 2.24]}, "height_over_the_clean_face's_outermost_heavy_atom_ang": 0.3, "binding_energy_eV": {"r²SCAN": 56.26, "HSE06": 56.43, "PBEsol": 56.04}, "shifts": [{"from": "free MgCp2's Mg bonded to 10 C", "eV": {"r²SCAN": -0.41, "HSE06": -0.23, "PBEsol": -0.46}, "initial-state_part_in_r²SCAN_eV": -0.22, "final-state_part_in_r²SCAN_eV": -0.19}], "in_r²SCAN": {"bader_charge_without_and_with_the_hole_e": [1.7, 2.34], "species'_gain_of_bader_electrons_with_the_hole": 0.22, "correction_for_the_hole's_images_already_included_eV": 2.16}}, {"line": "O 1s", "atom": "O3", "which_is": "O in C6H19HfMgN3O, bonded to H, Mg and Hf", "atoms_like_it_with_itself": 1, "bond_lengths_ang": {"H": [0.96], "Mg": [1.94], "Hf": [2.15]}, "height_over_the_clean_face's_outermost_heavy_atom_ang": 2.0, "binding_energy_eV": {"r²SCAN": 537.65, "HSE06": 537.62, "PBEsol": 537.61}, "shifts": [{"from": "the substrate's own line", "eV": {"r²SCAN": -0.33, "HSE06": -0.33, "PBEsol": -0.33}, "initial-state_part_in_r²SCAN_eV": -0.39, "final-state_part_in_r²SCAN_eV": 0.06}, {"from": "free H2O's O bonded to 2 H", "eV": {"r²SCAN": -2.25, "HSE06": -2.28, "PBEsol": -2.29}, "initial-state_part_in_r²SCAN_eV": 0.2, "final-state_part_in_r²SCAN_eV": -2.45}], "in_r²SCAN": {"bader_charge_without_and_with_the_hole_e": [-1.36, -0.81], "species'_gain_of_bader_electrons_with_the_hole": 0.09, "correction_for_the_hole's_images_already_included_eV": 2.3}}, {"line": "N 1s", "atom": "N4", "which_is": "N in C6H19HfMgN3O, bonded to 2 C and Hf", "atoms_like_it_with_itself": 3, "bond_lengths_ang": {"C": [1.45, 1.45], "Hf": [2.02]}, "height_over_the_clean_face's_outermost_heavy_atom_ang": 2.7, "binding_energy_eV": {"r²SCAN": 402.65, "HSE06": 402.69, "PBEsol": 402.8}, "shifts": [{"from": "free Hf(NMe2)4's N bonded to 2 C and Hf", "eV": {"r²SCAN": -0.31, "HSE06": -0.31, "PBEsol": -0.33}, "initial-state_part_in_r²SCAN_eV": 0.21, "final-state_part_in_r²SCAN_eV": -0.52}], "in_r²SCAN": {"bader_charge_without_and_with_the_hole_e": [-1.29, -1.2], "species'_gain_of_bader_electrons_with_the_hole": 0.07, "range_of_the_like_atoms'_initial-state_shifts_from_this_one_eV": [-0.18, 0.2], "correction_for_the_hole's_images_already_included_eV": 2.36}}, {"line": "C 1s", "atom": "C5", "which_is": "C in C6H19HfMgN3O, bonded to 3 H and N", "atoms_like_it_with_itself": 6, "bond_lengths_ang": {"H": [1.09, 1.1, 1.1], "N": [1.45]}, "height_over_the_clean_face's_outermost_heavy_atom_ang": 3.8, "binding_energy_eV": {"r²SCAN": 290.58, "HSE06": 290.6, "PBEsol": 290.54}, "shifts": [{"from": "free Hf(NMe2)4's C bonded to 3 H and N (the mean of 8 such atoms, at 290.92 eV in r²SCAN, which lie from 290.85 to 290.98)", "eV": {"r²SCAN": -0.34, "HSE06": -0.34, "PBEsol": -0.36}, "initial-state_part_in_r²SCAN_eV": 0.15, "final-state_part_in_r²SCAN_eV": -0.49}], "in_r²SCAN": {"bader_charge_without_and_with_the_hole_e": [0.39, -0.74], "species'_gain_of_bader_electrons_with_the_hole": 0.06, "range_of_the_like_atoms'_initial-state_shifts_from_this_one_eV": [-0.19, 0.47], "correction_for_the_hole's_images_already_included_eV": 2.42}}, {"line": "O 1s", "atom": "O6", "which_is": "surface O bonded to Si, and to Mg and Hf of the species", "atoms_like_it_with_itself": 1, "bond_lengths_ang": {"Si": [1.59], "species Mg": [2.09], "species Hf": [2.19]}, "height_over_the_clean_face's_outermost_heavy_atom_ang": 0.2, "binding_energy_eV": {"r²SCAN": 536.49, "HSE06": 536.48, "PBEsol": 536.52}, "shifts": [{"from": "the substrate's own line", "eV": {"r²SCAN": -1.49, "HSE06": -1.47, "PBEsol": -1.42}, "initial-state_part_in_r²SCAN_eV": -0.99, "final-state_part_in_r²SCAN_eV": -0.5}], "in_r²SCAN": {"bader_charge_without_and_with_the_hole_e": [-1.56, -0.88], "correction_for_the_hole's_images_already_included_eV": 2.18}}, {"line": "O 1s", "atom": "O7", "which_is": "surface O bonded to H and Si, and to Mg of the species", "atoms_like_it_with_itself": 1, "bond_lengths_ang": {"H": [0.96], "Si": [1.67], "species Mg": [2.21]}, "height_over_the_clean_face's_outermost_heavy_atom_ang": 0.0, "doubt": "Its energy was slow to settle, probably as electrons drifted into a level that the hole pulls down. So every functional's value may include some or all of that transfer, and a measured line may be split, or lie higher. ", "binding_energy_eV": {"r²SCAN": 539.78, "HSE06": 539.82, "PBEsol": 539.69}, "shifts": [{"from": "the substrate's own line", "eV": {"r²SCAN": 1.8, "HSE06": 1.87, "PBEsol": 1.75}, "initial-state_part_in_r²SCAN_eV": 1.31, "final-state_part_in_r²SCAN_eV": 0.49}], "in_r²SCAN": {"bader_charge_without_and_with_the_hole_e": [-1.47, -0.89], "correction_for_the_hole's_images_already_included_eV": 2.16}}, {"line": "O 1s", "atom": "O8", "which_is": "surface O bonded to 2 Si, and to Mg of the species", "atoms_like_it_with_itself": 1, "bond_lengths_ang": {"Si": [1.64, 1.67], "species Mg": [2.24]}, "height_over_the_clean_face's_outermost_heavy_atom_ang": -1.7, "binding_energy_eV": {"r²SCAN": 538.23, "HSE06": 538.22, "PBEsol": 538.18}, "shifts": [{"from": "the substrate's own line", "eV": {"r²SCAN": 0.26, "HSE06": 0.26, "PBEsol": 0.24}, "initial-state_part_in_r²SCAN_eV": 0.43, "final-state_part_in_r²SCAN_eV": -0.17}], "in_r²SCAN": {"bader_charge_without_and_with_the_hole_e": [-1.65, -0.94], "correction_for_the_hole's_images_already_included_eV": 2.06}}, {"line": "O 1s", "atom": "O9", "which_is": "surface O bonded to Si, and to Mg of the species", "atoms_like_it_with_itself": 1, "bond_lengths_ang": {"Si": [1.57], "species Mg": [1.87]}, "height_over_the_clean_face's_outermost_heavy_atom_ang": -0.4, "binding_energy_eV": {"r²SCAN": 535.68, "HSE06": 535.65, "PBEsol": 535.74}, "shifts": [{"from": "the substrate's own line", "eV": {"r²SCAN": -2.29, "HSE06": -2.3, "PBEsol": -2.21}, "initial-state_part_in_r²SCAN_eV": -2.07, "final-state_part_in_r²SCAN_eV": -0.22}], "in_r²SCAN": {"bader_charge_without_and_with_the_hole_e": [-1.6, -0.86], "correction_for_the_hole's_images_already_included_eV": 2.1}}], "agreement_of_the_functionals": {"shifts_whose_sign_they_agree_on": 10, "shifts_whose_sign_they_disagree_on": 0, "their_mean_span": "0.07 eV, or 7% of the shifts' mean size"}, "clean_face's_top_atoms'_binding_energies_in_r²SCAN_eV": ["O bonded to H and Si, 0.3 Å deep: 538.52", "O bonded to 2 Si, 1.3 Å deep: 538.13", "O bonded to 2 Si, 1.9 Å deep: 538.04", "O bonded to 2 Si, 2.9 Å deep: 537.98"], "structure": {"about": "In Å, with z along the outward normal. The atoms with lines are numbered, and the rest of the species and the slab's nearest atoms follow.", "cell_ang": [[12.857, 0.0, 0.0], [-2.052, 12.692, 0.0], [0.0, 0.0, 25.0]], "atoms": ["Hf1 0.00 0.00 0.00", "Mg2 -2.57 0.52 -2.01", "O3 -1.89 1.00 -0.25", "N4 -0.16 -1.97 0.44", "C5 0.56 -2.56 1.55", "O6 -0.63 -0.26 -2.08", "O7 -3.72 2.39 -2.28", "O8 -1.62 0.95 -4.00", "O9 -3.80 -0.73 -2.67", "H -2.23 1.41 0.54", "C 3.02 -0.26 -0.86", "N 1.89 0.57 -0.49", "C 2.18 1.97 -0.65", "H 3.28 -0.13 -1.93", "H 3.91 -0.02 -0.27", "H 2.79 -1.32 -0.71", "H 3.01 2.30 0.01", "H 1.32 2.59 -0.38", "H 2.46 2.24 -1.68", "C -1.30 -2.78 0.04", "H -1.78 -2.37 -0.85", "H -2.05 -2.85 0.84", "H -0.99 -3.80 -0.21", "H 1.38 -1.92 1.87", "H -0.09 -2.73 2.42", "H 0.98 -3.54 1.27", "C 1.05 1.48 2.64", "N 0.03 0.75 1.93", "C -1.14 0.56 2.77", "H 0.73 2.49 2.93", "H 1.34 0.96 3.57", "H 1.95 1.57 2.03", "H -1.87 -0.09 2.29", "H -0.87 0.08 3.73", "H -1.64 1.51 3.02", "H -3.58 2.94 -1.51", "Si -4.00 -1.50 -4.02", "Si -0.22 0.15 -3.57", "Si -2.72 0.88 -5.20", "Si -3.83 3.23 -3.72", "H 4.84 1.86 -1.83", "O -0.12 -4.12 -2.54", "O -3.74 2.10 -4.85", "O -2.63 4.30 -3.64", "O 1.02 1.19 -3.60", "O -3.47 -0.54 -5.27", "O -2.00 1.20 -6.59", "O 0.02 -1.01 -4.67", "H 0.76 -3.87 -2.23", "O -3.18 -2.90 -4.13", "O -5.54 -1.93 -4.38", "O -5.24 4.00 -3.93", "O 3.54 1.18 -4.40", "O 2.29 3.44 -4.21", "O 5.17 2.35 -2.59", "O 3.16 -3.78 -2.23", "Si 2.10 1.88 -4.58", "O 4.82 -2.12 -3.57", "O 2.23 -2.20 -4.04"]}, "run_times": ["the ground state of a slab in VASP, in PBEsol and then r²SCAN and then HSE06, with its answer to a field (141 atoms): 882 s on 16 vCPUs (AMD EPYC).", "a core hole of a slab in VASP, in PBEsol and then r²SCAN and then HSE06, 9 runs (141 atoms): 589 to 1,649 s each on 16 vCPUs (AMD EPYC, Intel Xeon).", "a core hole of a slab in VASP, in r²SCAN and then HSE06 (141 atoms): 1,850 s on 16 vCPUs (AMD EPYC)."]}